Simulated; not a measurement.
{"material": "amorphous SiO₂/largely crystalline HfO₂ with an oxide layer of 75% Dy and 25% Ta", "family": "dipole layers between amorphous silica and largely crystalline hafnia", "design": {"dopant": "Dy", "codopant": "Ta", "share": 25}, "added_cations_1e14_per_cm2": {"Dy": 5.44, "Ta": 1.81}, "method": "Learned potentials made this structure. NEP89 quenched the two films, and PET-MAD relaxed them, and then, with every mass set to 25 u, melted the middle of the stack at 5000 K, held it at 3200 K for 4.5 ps, cooled it to 1400 K in 9 ps and then to 100 K, and relaxed it. r²SCAN in our DFT code at 500 eV (PAW, Γ point, dipole correction) then relaxed it for up to 12 steps, towards 0.12 eV/Å. Atoms tagged 0 stayed where the potentials put them, and those tagged 2 moved as one body. The undoped stacks' and crystalline oxides' values were calculated beforehand in our DFT code, with the same PAW files. A threshold shift is the vacuum step of a blank, which is the same stack with a layer of HfO₂, less this stack's. The learned potential is poor for open 4f shells, so it melted Y in place of Dy, and only the DFT relaxation tells the two apart. There Dy is trivalent, with its 4f electrons held in the core, so their levels are left out of the gap.", "check_against_measurements": "This method missed its check: for six elements, differences between mean shifts were 0.32 V off, where 0.25 was allowed and predicting no change gives 0.44. That supports a large change's direction, and not its size. The other quantities are unchecked. Measured with Dy alone, in other stacks: about −0.25 V from a 1 nm cap, of which an unknown share reached the interface (Van Elshocht et al., Journal of Vacuum Science and Technology B 27, 209, 2009).", "limits": "There is no silicon channel, gate metal or fixed charge, and the layer was put at the interface by hand. The potentials have no explicit long-range electrostatics. PET-MAD's energies favour large dipoles more than r²SCAN's do, so it probably exaggerates differences between layers. The slab's free faces can set its gap. The melt's height is fixed by an assumed volume for each oxide, which the added thickness mostly repeats.", "note": "This is one small glass. Its step scatters from glass to glass by 0.6 to 1.2 V, depending on the layer, so only the mean of many is a prediction. A state's shares are as our DFT code divides it among the atoms, and another division would give other shares.", "caution": "Some of these results are doubtful; see the notes after them.", "zero_of_the_shifts": "The blank only adds HfO₂ to HfO₂, which should shift nothing, yet its vacuum step lies 0.26 ± 0.05 V from that of the stack with no layer, for an unknown cause. So the zero of these shifts is unsure by about that much, and those from the blank were mostly more negative than the measured ones.", "threshold_shift_of_all_cells_V": {"mean": -0.302, "standard_error": 0.072, "cells": 127, "mean_from_the_stack_with_no_layer": -0.039}, "r2SCAN": {"vacuum_step_hafnia_less_silica_eV": -0.982, "slab_gap_eV": 3.882, "highest_filled_state_shares": {"O": 0.94, "Si": 0.0, "Hf": 0.05, "Dy": 0.01, "Ta": 0.0}, "lowest_empty_state_shares": {"O": 0.4, "Si": 0.02, "Hf": 0.06, "Dy": 0.03, "Ta": 0.49}, "threshold_shift_V": -0.875, "largest_force_left_eV_per_angstrom": 0.489, "dopants": {"Dy": {"effective_coordination_number": 4.77, "oxygen_bond_angstrom": 2.215, "share_of_its_oxygens_on_Si": 0.46, "share_of_its_oxygens_on_Hf": 0.54}, "Ta": {"effective_coordination_number": 4.85, "oxygen_bond_angstrom": 1.921, "share_of_its_oxygens_on_Si": 0.45, "share_of_its_oxygens_on_Hf": 0.45}}, "Si_O_Si_bridges": 40, "oxygens_on_one_Si": 16, "O_O_bonds": 0}, "structure_from_the_learned_potentials": {"cell_angstrom": [10.5, 10.5, 30.0], "elements": "O O Si O Si O O O O O Si Si O O O O O O O Si O O Si O O O O O Si O O O O Si O Si O Si O O Si O O O Si O O O Si O Si Si Si Si Si O O O O O O O O O Si Si Si Si O Si O Si Hf O O O Hf Hf O O O O O O Hf Hf O O O O O O O O O O O O O O O Hf Hf O O Hf Hf O O Hf Hf O O O Hf O O Hf Hf Hf O Hf O O O O O Hf O O Hf Hf O Hf O O O O Hf Hf O O Hf Hf Dy O O O O O Ta O O O Dy O Ta O O O Dy O O Dy Dy Dy", "tags": "0001001101111000001110110011010100000101011001001011111111001111100000001122122121212221211112212222221121111222212211221121211222112111121211121111111111111111111111", "positions_angstrom": [[3.497, 2.172, 6.566], [4.709, 10.22, 8.893], [0.591, 2.062, 8.928], [7.364, 2.576, 9.635], [2.102, 1.363, 6.576], [1.678, 7.81, 5.468], [10.061, 1.536, 13.374], [2.787, 3.273, 11.463], [9.574, 1.588, 8.584], [8.774, 0.97, 10.953], [6.655, 3.972, 10.026], [8.878, 5.154, 11.737], [5.298, 3.726, 10.915], [1.025, 2.388, 5.91], [9.637, 4.157, 6.659], [4.038, 8.484, 6.12], [7.383, 0.137, 8.535], [5.687, 0.768, 6.726], [4.798, 7.84, 11.17], [3.921, 4.398, 11.416], [9.884, 5.918, 10.655], [10.448, 8.305, 9.201], [4.648, 1.007, 9.886], [7.416, 5.021, 10.982], [1.365, 6.654, 7.848], [8.922, 6.267, 8.279], [8.087, 7.865, 10.225], [2.402, 7.963, 10.149], [2.509, 8.99, 6.226], [1.651, 6.048, 14.877], [2.26, 10.498, 5.701], [3.126, 0.92, 10.374], [4.19, 7.248, 8.496], [8.236, 1.189, 9.403], [9.948, 6.637, 5.933], [6.011, 10.142, 7.867], [7.526, 5.428, 6.239], [3.861, 7.144, 10.07], [5.747, 3.474, 6.64], [7.001, 9.533, 12.678], [4.978, 2.168, 7.18], [1.57, 7.064, 17.268], [0.791, 1.994, 10.52], [4.911, 2.234, 8.823], [9.001, 5.64, 6.787], [7.413, 1.74, 12.928], [5.216, 6.1, 6.6], [1.629, 1.094, 8.124], [8.923, 1.968, 12.294], [0.963, 3.523, 8.287], [5.387, 0.038, 15.564], [9.336, 7.102, 9.606], [6.389, 0.492, 12.705], [2.153, 1.797, 11.373], [0.592, 6.763, 15.998], [3.566, 5.594, 10.404], [3.912, 4.979, 12.952], [2.114, 0.828, 12.617], [6.573, 4.87, 8.693], [2.074, 9.091, 7.778], [1.78, 3.064, 14.116], [5.489, 0.746, 11.279], [1.213, 0.679, 15.422], [9.935, 5.705, 16.187], [0.603, 1.923, 14.603], [6.244, 4.941, 7.086], [4.938, 7.596, 7.128], [1.471, 7.997, 8.774], [6.199, 8.6, 7.4], [1.042, 6.544, 6.249], [1.518, 5.007, 5.966], [0.704, 3.779, 6.685], [9.77, 9.198, 20.36], [4.767, 6.945, 17.162], [6.277, 6.63, 22.717], [9.777, 4.107, 22.527], [6.265, 3.646, 20.436], [8.027, 5.515, 23.009], [8.022, 9.394, 24.463], [9.946, 10.412, 18.725], [6.277, 4.106, 22.525], [4.525, 5.191, 20.877], [2.776, 6.629, 22.719], [4.52, 2.556, 20.65], [4.526, 5.516, 23.009], [1.025, 0.267, 22.995], [8.03, 6.955, 24.529], [7.953, 5.248, 20.759], [9.776, 1.386, 22.709], [0.953, 8.065, 20.638], [8.028, 0.069, 20.834], [8.117, 7.977, 20.72], [7.511, 9.622, 18.599], [4.524, 9.395, 24.467], [4.526, 6.954, 24.532], [0.968, 5.308, 20.86], [6.274, 9.358, 22.514], [4.524, 4.141, 24.478], [9.776, 6.632, 22.707], [4.524, 1.699, 24.524], [9.777, 9.361, 22.511], [6.277, 8.104, 24.1], [4.423, 6.139, 18.999], [5.14, 9.636, 18.629], [2.776, 9.356, 22.513], [8.121, 6.661, 19.175], [9.757, 3.896, 20.383], [7.551, 3.97, 16.443], [4.371, 9.341, 16.039], [1.025, 5.515, 23.008], [9.777, 8.103, 24.094], [1.027, 4.141, 24.48], [1.026, 1.698, 24.526], [9.716, 5.222, 18.798], [2.776, 8.104, 24.1], [2.775, 1.382, 22.708], [6.059, 7.418, 19.41], [4.405, 1.08, 19.054], [9.776, 2.848, 24.107], [6.276, 2.848, 24.105], [9.737, 2.686, 18.573], [9.375, 3.962, 16.916], [8.025, 4.141, 24.482], [0.08, 8.274, 15.644], [2.774, 4.105, 22.524], [4.528, 10.346, 20.843], [3.096, 7.546, 19.594], [4.524, 0.266, 22.993], [1.021, 6.954, 24.529], [6.276, 1.382, 22.711], [8.188, 1.202, 18.834], [2.805, 3.755, 20.4], [8.026, 1.699, 24.528], [2.62, 9.285, 20.437], [1.023, 2.799, 20.505], [5.904, 4.681, 18.721], [1.004, 0.062, 20.856], [1.025, 9.394, 24.466], [1.135, 6.6, 19.235], [8.026, 0.269, 22.994], [5.067, 1.287, 16.532], [7.554, 7.422, 17.269], [6.464, 9.235, 20.348], [2.776, 2.848, 24.103], [3.234, 9.498, 12.102], [5.292, 0.476, 13.963], [6.732, 9.598, 15.903], [8.077, 2.717, 20.464], [3.908, 4.258, 15.766], [9.808, 7.746, 18.818], [2.764, 4.608, 14.44], [2.669, 10.365, 18.75], [10.348, 2.872, 15.66], [2.64, 8.635, 13.756], [1.075, 1.377, 18.86], [8.36, 1.028, 16.931], [5.887, 8.421, 17.347], [2.67, 5.092, 18.88], [8.491, 6.192, 12.884], [3.02, 2.468, 18.656], [5.655, 3.366, 16.908], [6.236, 2.021, 18.826], [9.234, 3.566, 12.01], [8.891, 9.415, 16.804], [7.025, 7.546, 11.953], [2.165, 9.263, 15.65]]}, "structure_after_r2SCAN": {"cell_angstrom": [10.5, 10.5, 30.0], "elements": "O O Si O Si O O O O O Si Si O O O O O O O Si O O Si O O O O O Si O O O O Si O Si O Si O O Si O O O Si O O O Si O Si Si Si Si Si O O O O O O O O O Si Si Si Si O Si O Si Hf O O O Hf Hf O O O O O O Hf Hf O O O O O O O O O O O O O O O Hf Hf O O Hf Hf O O Hf Hf O O O Hf O O Hf Hf Hf O Hf O O O O O Hf O O Hf Hf O Hf O O O O Hf Hf O O Hf Hf Dy O O O O O Ta O O O Dy O Ta O O O Dy O O Dy Dy Dy", "tags": "0001001101111000001110110011010100000101011001001011111111001111100000001122122121212221211112212222221121111222212211221121211222112111121211121111111111111111111111", "positions_angstrom": [[3.497, 2.172, 6.566], [4.709, 10.22, 8.893], [0.591, 2.062, 8.928], [7.402, 2.609, 9.618], [2.102, 1.363, 6.576], [1.678, 7.81, 5.468], [9.903, 1.516, 13.395], [2.783, 3.253, 11.463], [9.574, 1.588, 8.584], [8.755, 0.981, 10.955], [6.649, 3.972, 10.024], [8.868, 5.164, 11.72], [5.289, 3.739, 10.916], [1.025, 2.388, 5.91], [9.637, 4.157, 6.659], [4.038, 8.484, 6.12], [7.383, 0.137, 8.535], [5.687, 0.768, 6.726], [4.763, 7.819, 11.2], [3.899, 4.402, 11.389], [9.886, 5.899, 10.633], [10.448, 8.305, 9.201], [4.652, 1.002, 9.856], [7.405, 5.024, 10.982], [1.365, 6.654, 7.848], [8.922, 6.267, 8.279], [8.081, 7.851, 10.217], [2.389, 7.951, 10.146], [2.509, 8.99, 6.226], [1.158, 6.002, 14.366], [2.26, 10.498, 5.701], [3.189, 0.886, 10.484], [4.19, 7.248, 8.496], [8.236, 1.189, 9.403], [9.948, 6.637, 5.933], [6.011, 10.142, 7.867], [7.526, 5.428, 6.239], [3.845, 7.142, 10.07], [5.747, 3.474, 6.64], [7.072, 9.55, 12.59], [4.978, 2.168, 7.18], [0.99, 7.114, 16.703], [0.809, 1.978, 10.511], [4.911, 2.234, 8.823], [9.001, 5.64, 6.787], [7.307, 1.749, 12.889], [5.216, 6.1, 6.6], [1.629, 1.094, 8.124], [8.823, 1.984, 12.282], [0.963, 3.523, 8.287], [4.983, 0.061, 15.08], [9.339, 7.1, 9.604], [6.378, 0.464, 12.495], [2.143, 1.772, 11.399], [0.054, 6.789, 15.379], [3.542, 5.579, 10.356], [3.812, 5.007, 12.912], [2.007, 0.82, 12.65], [6.573, 4.87, 8.693], [2.074, 9.091, 7.778], [1.585, 3.023, 14.008], [5.724, 0.811, 11.03], [0.966, 0.652, 15.444], [9.437, 5.698, 15.604], [0.468, 1.904, 14.558], [6.244, 4.941, 7.086], [4.938, 7.596, 7.128], [1.471, 7.997, 8.774], [6.199, 8.6, 7.4], [1.042, 6.544, 6.249], [1.518, 5.007, 5.966], [0.704, 3.779, 6.685], [9.132, 9.196, 19.767], [4.068, 7.053, 16.589], [5.594, 6.591, 22.115], [9.094, 4.068, 21.925], [5.622, 3.646, 19.854], [7.343, 5.476, 22.407], [7.339, 9.355, 23.86], [9.365, 10.427, 18.141], [5.593, 4.067, 21.923], [3.86, 5.167, 20.241], [2.093, 6.591, 22.116], [3.852, 2.536, 20.054], [3.843, 5.477, 22.407], [0.342, 0.228, 22.392], [7.346, 6.916, 23.927], [7.275, 5.217, 20.18], [9.092, 1.348, 22.107], [0.294, 8.019, 20.053], [7.357, 0.046, 20.233], [7.46, 7.948, 20.155], [6.94, 9.497, 18.05], [3.84, 9.356, 23.864], [3.843, 6.916, 23.93], [0.282, 5.25, 20.258], [5.59, 9.319, 21.911], [3.841, 4.102, 23.876], [9.093, 6.594, 22.105], [3.841, 1.66, 23.921], [9.093, 9.322, 21.909], [5.594, 8.066, 23.497], [3.742, 6.108, 18.369], [4.594, 9.732, 18.038], [2.093, 9.317, 21.91], [7.439, 6.639, 18.633], [9.101, 3.822, 19.803], [7.11, 3.905, 15.672], [3.942, 9.388, 15.498], [0.342, 5.476, 22.406], [9.093, 8.064, 23.492], [0.344, 4.102, 23.878], [0.342, 1.66, 23.923], [9.035, 5.194, 18.212], [2.093, 8.065, 23.498], [2.092, 1.343, 22.105], [5.381, 7.422, 18.813], [3.758, 1.1, 18.489], [9.093, 2.81, 23.505], [5.592, 2.809, 23.503], [8.95, 2.684, 18.021], [8.842, 4.024, 16.401], [7.341, 4.102, 23.879], [-0.452, 8.3, 15.077], [2.091, 4.067, 21.922], [3.826, 10.323, 20.242], [2.449, 7.543, 18.994], [3.841, 0.227, 22.391], [0.338, 6.915, 23.927], [5.592, 1.344, 22.109], [7.551, 1.164, 18.26], [2.115, 3.702, 19.775], [7.342, 1.66, 23.925], [1.918, 9.309, 19.833], [0.359, 2.737, 19.696], [5.373, 4.74, 18.124], [0.325, -0.008, 20.299], [0.341, 9.355, 23.863], [0.476, 6.574, 18.666], [7.342, 0.23, 22.392], [4.554, 1.348, 15.912], [6.926, 7.314, 16.691], [5.809, 9.211, 19.784], [2.092, 2.809, 23.501], [3.107, 9.452, 12.228], [4.998, 0.362, 13.449], [6.267, 9.565, 15.425], [7.4, 2.681, 19.962], [3.436, 4.465, 15.678], [9.158, 7.729, 18.216], [2.445, 4.668, 14.222], [2.004, 10.352, 18.083], [10.302, 2.811, 15.753], [2.22, 8.526, 13.681], [0.436, 1.502, 17.727], [7.761, 0.959, 16.366], [5.33, 8.414, 16.825], [1.983, 5.079, 18.286], [8.507, 6.218, 12.854], [2.425, 2.483, 17.992], [5.259, 3.357, 16.362], [5.611, 2.045, 18.245], [9.203, 3.57, 12.024], [8.374, 9.304, 16.32], [7.007, 7.545, 11.939], [1.759, 9.102, 15.636]]}, "notes_on_the_results": {"known_limit": "Where our DFT code holds a lanthanide's 4f shell in the core, it uses pslibrary's PAW files with an added f projector. That projector was set by agreement with VASP, so a repeat in VASP isn't wholly independent. "}, "run_times": ["melt and quench of 2 cells with the learned potential PET-MAD, 64 runs (166 atoms): 2,088 to 6,981 s each on 4 vCPUs (AMD EPYC, Intel Xeon).", "r²SCAN relaxation in our DFT code, 127 runs (166 atoms): 126 to 1,321 s each on 16 vCPUs (AMD EPYC, Intel Xeon).", "HSE06 single point in our DFT code, 4 runs (166 atoms): 553 to 970 s each on 16 vCPUs (AMD EPYC, Intel Xeon)."]}